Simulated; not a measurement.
{"formula": "BaPb2MnCl8", "space_group": "P2/m", "property": "magnetic ordering temperature, exchange couplings and magnons", "method": {"name": "r²SCAN+U+rVV10 (U = 1.7 eV on Mn) fit to collinear orders' energies, with a classical Monte Carlo", "program": "The DFT code and UppASD 6.0.2", "known_error": "On oxides and fluorides with a U it was mostly too low, and came within a quarter of the measured ordering temperature for 7 of 9 in our first test but only 1 of 11 in a second, where it gave 0.1 to 2 times the measured one, and it was far too high for a ferromagnetic iodide."}, "notes": ["The couplings are from the energies of collinear orders, with the relaxed crystal held. 14 runs were made, in cells of up to 24 atoms. The k-meshes have 16 to 27 points.", "The Curie–Weiss temperature is much rougher than an ordering temperature, and can have the wrong sign where couplings compete.", "A coupling's neighbours are the number of such pairs that an atom of its first site has, on average.", "With the same couplings, quantum spins S would have mean-field and Curie–Weiss temperatures (S + 1)/S times as large as these classical ones.", "With a U the couplings and magnons may still be too strong. Classical spins order too low, which can hide that in the temperature.", "The values leave out spin–orbit coupling.", "The remaining notes are on the crystal's structure and ground state.", "In our tests on five chlorides and bromides, the gap in r²SCAN with a U was up to 1.5 eV too narrow.", "With spin–orbit coupling a gap in r²SCAN+U+rVV10 is usually too narrow, so it needn't be nearer the real one than the gap without.", "r²SCAN+U+rVV10 can choose the wrong magnetic order, or give one to a crystal that really has none."], "caution": "Some of these results are doubtful; see the notes after them.", "values": {"neel_temperature_K": null, "mean_field_temperature_K": 2.5, "curie_weiss_temperature_K": -3.8, "model_keeps_the_order": true, "magnon_bandwidth_meV": 0.32, "mean_spins_with_what_they_induce_μB": {"Mn": 5.0}, "chief_couplings": [{"pair": "Mn–Mn", "distance_Å": 6.39, "neighbours": 2, "spins": "parallel", "J_meV": -0.08}, {"pair": "Mn–Mn", "distance_Å": 6.47, "neighbours": 2, "spins": "opposed", "J_meV": -0.11}, {"pair": "Mn–Mn", "distance_Å": 8.69, "neighbours": 2, "spins": "opposed", "J_meV": -0.01}, {"pair": "Mn–Mn", "distance_Å": 9.07, "neighbours": 2, "spins": "opposed", "J_meV": -0.28}]}, "structure": {"cell": {"a": 6.474, "b": 8.69, "c": 6.394, "beta": 90.32}, "sites": [["Ba", "1a", 0, 0, 0], ["Pb", "2l", 0.5, 0.2682, 0.5], ["Mn", "1b", 0, 0.5, 0], ["Cl", "2m", 0.2555, 0, 0.6069], ["Cl", "2n", 0.2249, 0.5, 0.6666], ["Cl", "4o", 0.2376, 0.2884, 0.1352]], "relaxed_in": "r²SCAN+U+rVV10 (U = 1.7 eV on Mn)", "starting_structure": "a calculated one from the Alexandria database"}, "ground_state": {"method": "r²SCAN+U+rVV10", "program": "dft", "energy_above_hull_meV_per_atom": 92, "magnetic_order": "antiferromagnetic"}, "notes_on_the_results": {"notes": ["They are fitted to E = −Σ J e·e over pairs of unit vectors, so a positive J favours parallel spins. There are 4 couplings, out to 9.1 Å, which take in those of longer bonds. The fit misses the energies by 0.01 meV per spin, where those energies span 0.81 meV per spin.", "All of one atom's couplings add up to: Mn +0.64 meV. In such a sum each counts as positive where it favours this order. In the model, parallel spins lie 0.80 meV per spin above this order, with the structure held.", "This order isn't quite stable in the model, but cooling it in UppASD finds nothing that is lower by a thousandth of its energy.", "In a classical Monte Carlo (UppASD) it orders at 1.0 K, against 2.5 K in mean field. In one direction the order has next to no stiffness, so the Monte Carlo's figure depends much on the shape of the sample that was simulated, and isn't given as a value.", "The magnons are from linear spin-wave theory without anisotropy, and long waves travel at 0.38 km/s in the fastest direction. The long waves' speed in the slowest direction couldn't be settled. But the long waves depend too much on distant couplings for that to be given as a value."]}, "run_times": {"this_property": ["r²SCAN+U+rVV10 single point, 14 runs (24 atoms, spin-polarised): from 8 s (3×3×3 k-mesh) to 27 s (16 k-points) on 16 vCPUs, summing to 3.4 min.", "UppASD, classical Heisenberg Monte Carlo temperature scan with the model's ground state and spin waves (2 spins and 8 couplings per cell, supercells of some thousands of spins): 25 s on 16 vCPUs (AMD EPYC).", "Together these used 61 vCPU-minutes."]}}